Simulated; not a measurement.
{"material": "amorphous Ge₃₆Te₆₄", "family": "infrared chalcogenide glasses", "design": {"base": "Te", "second": "Ge", "second_percent": 36, "third": null, "third_percent": 0, "fourth": null, "fourth_percent": 0}, "nominal_atomic_percent": {"Ge": 36.0, "Te": 64.0}, "method": "One cell of this glass, which learned potentials quenched from the melt and DFT then relaxed. One cell's values scatter about the glass's. The melts were cooled under a load, which was chosen to bring six trial glasses near their measured densities. So fast a quench leaves more disorder than a real glass has, and the composition may really crystallise or unmix. VASP then calculated the cells in r²SCAN+rVV10 at one k-point, without spin. A cell counts as relaxed if no force is over 0.15 eV/Å. A learned potential proposes how the ions follow a strain or a field, and directions in which it slides are pinned. That can leave one cell's modulus a fifth too high. The moduli are Voigt's averages, an upper bound. Neighbours are counted within 0.4 Å of the sum of their covalent radii but not across four-membered rings, and their means are over the atoms. The mean bond length averages each kind of bond's median. The formation energy is from the elements' crystals and molecules, whose runs had their own cutoff and k-meshes, with no correction. The electrons' responses are plain r²SCAN's. The spectrum is of independent electrons on a finer mesh, with the empty bands raised by HSE06's shift. Tauc's line is fitted where α is 100,000 to 400,000 per cm. The index is at 1550 nm, from that spectrum alone. The index leaves out the defects' absorption, below the Tauc gap or under 0.25 eV in r²SCAN. A nearly gapless cell's index can be a fifth from the others'.", "check_against_measurements": {"summary": "Against measurements on chalcogenide films and glasses, this method's mean error, and its root-mean-square error in a change, were: density 3% low and 4% (32 cases, and 1 with no value); Young's modulus 14% low and 20% (32 cases); index 7% high and 11% (18 cases); dielectric constant κ 4% high and 24% (8 cases, and 2 with no value); Tauc gap 22% low and 29% (27 cases). Over amorphous materials of all sorts, they were 1% high and 2% for 50 bond lengths, and 1% high and 13% for 53 coordination numbers. Between like materials the Tauc gap did no better than predicting no change. There were too few cases to judge dielectric constant κ. No formation energy or thermal conductivity was compared.", "properties": {"density": {"bar": "met", "least_change_taken_as_resolved": "10%"}, "Young's modulus": {"bar": "missed, with an error in a change of 20%, against a bar of 13% and 44% for predicting no change", "least_change_taken_as_resolved": "22%"}, "refractive index": {"bar": "missed, with an error in a change of 11%, against a bar of 3.5% and 22% for predicting no change", "least_change_taken_as_resolved": "13%"}, "mean bond length": {"bar": "missed, with an error in a change of 2.7% among films, against a bar of 2% and 22% for predicting no change", "least_change_taken_as_resolved": "4%"}, "mean coordination number": {"bar": "missed, with an error in a change of 13% (15% among films), against a bar of 10% and 69% for predicting no change", "least_change_taken_as_resolved": "17%"}}, "failed": {"Tauc gap, between like materials": "an error in a change of 29%, against a bar of 9% and 24% for predicting no change"}}, "atoms_in_the_cell": {"Ge": 36, "Te": 64}, "density_g_per_cm3": 5.429, "youngs_modulus_gpa": 24.51, "mean_coordination": 2.84, "mean_bond_length_angstrom": 2.714, "formation_energy_ev_per_atom": 0.069, "refractive_index": 4.932, "tauc_gap_ev": 0.395, "bulk_modulus_gpa": 18.338, "shear_modulus_gpa": 9.595, "hse06_gap_between_levels_at_gamma_ev": 0.64, "failures": ["It gave no response to a field. The electrons didn't reach self-consistency."], "structure_from_the_learned_potential": {"cubic_cell_side_angstrom": 14.777, "positions_angstrom": {"Ge": [[4.544, 14.114, 9.12], [9.692, 4.499, 10.897], [5.582, 11.373, 0.959], [1.631, 9.648, 4.827], [8.99, 11.353, 6.352], [6.986, 12.878, 12.992], [3.523, 10.531, 13.353], [4.97, 0.889, 0.585], [5.261, 7.574, 11.623], [11.681, 13.706, 2.093], [4.832, 2.136, 4.576], [5.166, 10.71, 5.091], [12.431, 14.18, 9.418], [9.056, 7.57, 13.583], [13.476, 12.154, 3.101], [6.391, 4.126, 14.228], [11.709, 14.712, 5.542], [13.682, 5.703, 9.879], [4.1, 7.25, 6.799], [9.311, 9.757, 10.526], [7.895, 7.482, 6.947], [9.073, 6.149, 3.001], [12.262, 6.78, 12.359], [0.71, 12.594, 11.108], [4.908, 2.879, 10.748], [2.986, 9.764, 9.28], [1.786, 0.424, 2.57], [14.225, 13.861, 14.517], [3.146, 3.808, 1.848], [11.658, 2.951, 10.592], [12.353, 8.345, 4.767], [9.652, 3.502, 5.044], [9.223, 10.363, 2.468], [8.15, 14.442, 9.52], [12.835, 2.823, 8.266], [0.783, 5.304, 14.147]], "Te": [[11.37, 0.525, 11.514], [2.202, 12.088, 5.238], [10.473, 13.846, 7.703], [5.822, 0.426, 11.273], [7.552, 14.692, 0.526], [10.346, 5.154, 13.474], [7.067, 12.638, 2.728], [1.149, 8.04, 6.815], [2.481, 3.577, 4.387], [12.681, 0.909, 0.717], [7.854, 1.938, 6.06], [4.193, 12.976, 14.123], [0.986, 10.575, 12.725], [3.89, 6.472, 9.426], [2.406, 2.369, 10.265], [7.655, 9.355, 4.902], [7.852, 7.536, 10.779], [13.299, 9.036, 7.227], [4.567, 1.247, 7.199], [5.203, 9.577, 7.601], [9.973, 6.157, 5.548], [4.158, 4.037, 12.935], [3.848, 8.566, 3.972], [8.475, 2.76, 8.66], [10.334, 7.917, 1.569], [11.195, 9.298, 12.344], [9.574, 3.609, 2.436], [7.389, 10.435, 14.128], [14.774, 7.925, 10.646], [14.412, 0.751, 8.434], [13.276, 11.817, 9.962], [12.091, 2.604, 5.66], [13.144, 5.367, 1.923], [11.031, 10.985, 4.498], [9.203, 12.342, 11.129], [14.364, 9.407, 3.139], [1.002, 12.886, 1.65], [1.985, 6.874, 12.28], [12.947, 11.607, 14.138], [1.571, 2.135, 0.623], [11.148, 6.271, 9.481], [0.834, 0.011, 12.498], [14.535, 6.393, 4.063], [6.072, 5.639, 5.805], [6.552, 13.014, 7.828], [9.862, 14.738, 3.662], [13.799, 7.26, 14.745], [0.716, 1.067, 4.838], [6.627, 6.677, 14.681], [4.287, 14.628, 3.066], [3.747, 9.471, 1.042], [10.39, 12.186, 0.413], [7.98, 2.276, 13.314], [5.763, 3.186, 1.879], [2.477, 3.113, 7.629], [6.44, 6.495, 2.972], [10.165, 9.541, 8.007], [4.959, 10.281, 11.136], [6.192, 4.52, 9.132], [2.284, 12.563, 8.969], [14.458, 4.784, 7.579], [14.13, 13.271, 5.436], [2.761, 6.194, 1.027], [13.893, 3.803, 11.653]]}}, "structure_relaxed_by_dft": {"cubic_cell_side_angstrom": 14.884, "positions_angstrom": {"Ge": [[4.343, 14.208, 9.284], [10.027, 4.668, 10.723], [5.535, 11.405, 1.103], [1.636, 9.861, 4.876], [8.94, 11.723, 6.277], [6.878, 12.78, 13.176], [3.327, 10.514, 13.613], [4.979, 0.912, 0.453], [5.191, 7.472, 11.654], [11.715, 13.854, 2.144], [4.915, 2.163, 4.553], [5.142, 10.711, 5.396], [12.432, 14.36, 9.432], [9.165, 7.684, 13.576], [13.317, 12.213, 3.304], [6.36, 4.05, 14.307], [11.882, 0.132, 5.609], [14.091, 5.827, 9.816], [4.068, 7.136, 6.813], [9.242, 9.965, 10.557], [7.955, 7.63, 6.892], [9.16, 6.247, 2.861], [12.413, 6.889, 12.339], [0.554, 12.631, 11.182], [5.045, 2.675, 10.894], [2.974, 9.402, 9.415], [1.819, 0.369, 2.495], [14.281, 13.91, 14.615], [3.206, 3.78, 1.814], [11.971, 3.089, 10.589], [12.648, 8.213, 4.715], [9.698, 3.63, 5.11], [9.18, 10.542, 2.302], [7.995, 14.347, 9.769], [13.138, 2.871, 8.286], [0.74, 5.398, 14.284]], "Te": [[11.594, 0.708, 11.58], [2.299, 12.308, 5.296], [10.426, 14.437, 7.744], [5.805, 0.175, 11.507], [7.589, 14.78, 0.401], [10.455, 5.249, 13.346], [7.116, 12.76, 2.749], [1.113, 8.287, 6.92], [2.527, 3.565, 4.361], [12.79, 0.894, 0.74], [7.837, 2.07, 6.134], [4.118, 12.974, 14.358], [0.767, 10.691, 12.934], [3.704, 6.46, 9.479], [2.591, 2.001, 10.187], [7.658, 9.569, 4.918], [7.798, 7.709, 10.773], [13.371, 9.192, 7.17], [4.737, 0.686, 6.856], [5.277, 9.33, 7.78], [10.061, 6.319, 5.42], [4.15, 4.009, 12.932], [3.831, 8.587, 4.131], [8.66, 3.097, 8.73], [10.386, 8.003, 1.342], [11.193, 9.413, 12.272], [9.71, 3.671, 2.472], [7.41, 10.4, 14.454], [0.177, 8.088, 10.721], [14.522, 0.674, 8.442], [13.121, 11.972, 10.117], [12.25, 2.866, 5.709], [13.245, 5.455, 2.17], [11.014, 11.031, 4.504], [9.195, 12.518, 11.45], [14.432, 9.649, 3.155], [0.878, 12.96, 1.694], [2.021, 7.119, 12.593], [12.99, 11.603, 14.352], [1.68, 2.078, 0.527], [11.536, 6.483, 9.444], [0.819, 14.833, 12.58], [14.844, 6.513, 4.186], [6.203, 5.786, 5.728], [6.419, 12.608, 8.481], [9.964, 0.062, 3.762], [13.79, 7.23, 0.087], [0.681, 1.154, 4.687], [6.767, 6.609, 14.71], [4.343, 14.771, 2.979], [3.643, 9.546, 1.284], [10.42, 12.388, 0.403], [8.163, 2.355, 13.521], [5.843, 3.149, 1.839], [2.873, 2.729, 7.545], [6.523, 6.571, 2.762], [10.166, 10.01, 8.086], [4.838, 10.196, 11.448], [6.232, 4.415, 9.256], [2.207, 12.397, 9.192], [0.127, 4.645, 7.69], [14.284, 13.441, 5.452], [2.889, 6.166, 0.943], [14.166, 4.037, 11.718]]}}, "run_times": ["melt and quench on a learned NEP in LAMMPS, and an anneal on PET-MAD-S 1.6, 6 runs (100 atoms): 639 to 1,162 s each on 4 vCPUs (Intel Xeon).", "r²SCAN+rVV10 relaxation in VASP, 6 runs (100 atoms): 771 to 2,084 s each on 16 vCPUs (AMD EPYC, Intel Xeon).", "r²SCAN response to a field in VASP, 2 runs (100 atoms): 3,195 to 4,160 s each on 16 vCPUs (AMD EPYC).", "r²SCAN+rVV10 force constants in VASP, 2 runs (100 atoms): 522 to 621 s each on 16 vCPUs (Intel Xeon).", "r²SCAN+rVV10 elastic constants in VASP, 6 runs (100 atoms): 755 to 1,809 s each on 16 vCPUs (AMD EPYC, Intel Xeon).", "HSE06 levels in VASP, 4 runs (100 atoms): 156 to 296 s each on 16 vCPUs (AMD EPYC, Intel Xeon).", "r²SCAN optical spectrum in VASP, 4 runs (100 atoms): 463 to 842 s each on 16 vCPUs (AMD EPYC, Intel Xeon).", "r²SCAN response to a field in VASP, with no result, 2 runs: 98 to 9,083 s each on 16 vCPUs (AMD EPYC)."]}